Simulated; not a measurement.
{"title": "Diffusion of Ti through hexagonal VN, by V vacancies", "series": ["Guests in hexagonal VN, on the V site", "Ti in conducting nitrides, on a metal's site"], "method": "Plane-wave PAW DFT in our DFT code, in a neutral periodic cell of the ideal crystal, of fixed size, at 0 K, with no zero-point energy or spin–orbit coupling. The learned potential PET-OMat-S 1.0 proposed starting structures, and gives none of the values. r²SCAN relaxed them with quicker settings: a 2×2×2 k-mesh, a smearing of 0.2 eV, coarser grids, larger cores for a host's late metals, and plane waves that fade out around 390 eV. r²SCAN's energies are single points at those structures, on a 6×6×6 mesh (interpolated from a coarser one) with that cutoff at 510 eV and a search for lower electronic and magnetic states, and are extrapolated from a smearing of 0.1 eV to none. PBEsol, RPBE and optB86b-vdW gave single points on the coarse mesh, with spin only where r²SCAN has moments and with those structures stretched to each one's own lattice, and take r²SCAN's correction for the mesh. ", "search": "The potential found 6 forms and tried 29 paths between them. r²SCAN then made 6 relaxations, screened the saddles that could matter by single points, and made 6 climbing-image elastic bands, from bent starts. No saddle's vibrations were calculated. The search allows one vacancy, within 4.8 Å of the guest, and at most one host atom on a wrong site, so it leaves out clusters of vacancies. This is diffusion through the perfect lattice, while in a real film grain boundaries are often much faster.", "definitions": "The migration barrier is the highest saddle of the lowest path found on which the guest can travel without end, over the defect's lowest form. The pair has to travel as a whole, so the vacancy must also get round the guest, or leave it and come back. A binding energy is positive where the two attract. The activation energies are the highest saddle over the lone guest on its site, with and without the cost of making the vacancy, and hold at low temperature while few guests are paired. But where a vacancy costs less than the binding energy, most guests on these sites are paired in equilibrium, so the one with equilibrium vacancies counts from the pair, and equals the migration barrier. Clusters aren't allowed for. A guest that prefers another sort of site has to pay that difference too. A removed host atom goes to a reservoir at either of two limits. Each is where the host meets that pure element (body-centred cubic V; N₂ gas) or, if that comes first, where the other element's vacancies cost nothing. Each method has its own limits, which are named as in r²SCAN. These are outer bounds, which ignore antisites, the host's other compounds and any that the guest would form. A relaxation volume is by how much the defect would swell the crystal at a fixed shape (which the bulk modulus also assumes), and directions are on the conventional cell's three axes.", "known_errors": "Against measurements, the main method's activation energies with equilibrium vacancies, taken at a pure element's chemical potential or midway between the two and not at these records' narrower limits, were 51% off on average (2.25 eV, and at worst 101% too high, for Mo in MoSi₂) for 10 cases in TiC, ZrC, NbC, NiAl, MoSi₂, TiSi₂, CoSi₂ and TiN, and 9 were too high. That misses our mark for the values. The other functionals erred alike. The cell's size and the search's limits explain a part. The rest, which wasn't tested, is probably that real samples are off stoichiometry, and diffuse by clusters of defects or along boundaries. So diffusion in a real film may be many decades faster. The barrier wasn't checked apart from the other terms. In tests, a final mesh 1.6 times as dense moved 9 barriers by 0.01 eV on average (0.4% of their size, and 0.03 eV at most), and 21 vacancies' formation energies by 0.03 eV on average (1.4% of their size, and 0.13 eV at most). Cells of twice the size moved 14 barriers by 0.09 eV on average (3.0% of their size, and 0.39 eV at most), and 12 vacancies' formation energies by 0.07 eV on average (2.3% of their size, and 0.29 eV at most). VASP in our DFT code's place moved 7 barriers by 0.01 eV on average (0.3% of their size, and 0.02 eV at most), and 4 vacancies' formation energies by 0.01 eV on average (0.3% of their size, and 0.02 eV at most). The search can miss a lower path or form. Of 53 routes that a test searched again, twice as hard and with other potentials, 4 ended with a saddle or a resting form over 0.1 eV lower, and 2 with one that much higher, by up to 23% of the barrier. Binding energies are less sure in proportion. The denser mesh moved 7 of them by 0.03 eV on average (9% of their size, and 0.06 eV at most), and the larger cells moved 10 by 0.04 eV (10%, and 0.14 eV at most).", "host": {"name": "hexagonal VN", "structure": "WC type", "space_group": "P-6m2 (187)", "r²SCAN lattice constants, Å": [2.728, 2.728, 2.633], "r²SCAN bulk modulus, GPa": 359, "supercell": "128 sites, at least 10.53 Å from their images", "formation energy, eV per atom": {"r²SCAN": -1.35, "PBEsol": -1.38, "RPBE": -0.97, "optB86b-vdW": -1.37}, "r²SCAN mean Bader charges, e": {"V": 1.49, "N": -1.49}, "r²SCAN chemical potentials, in eV from the pure elements'": {"V-rich": {"V": 0.0, "N": -2.71}, "N-rich": {"V": -2.71, "N": 0.0}}}, "values": {"migration barrier, eV": {"r²SCAN": 2.49, "PBEsol": 2.7, "RPBE": 2.45, "optB86b-vdW": 2.6}, "vacancy's formation energy, eV": {"against pure V": {"r²SCAN": 4.66, "PBEsol": 4.79, "RPBE": 4.03, "optB86b-vdW": 4.69}, "V-rich": {"r²SCAN": 4.66, "PBEsol": 4.79, "RPBE": 4.03, "optB86b-vdW": 4.69}, "N-rich": {"r²SCAN": 1.95, "PBEsol": 2.03, "RPBE": 2.08, "optB86b-vdW": 1.96}}, "activation energy with equilibrium vacancies, eV": {"V-rich": {"r²SCAN": 6.77, "PBEsol": 7.16, "RPBE": 6.15, "optB86b-vdW": 6.96}, "N-rich": {"r²SCAN": 4.06, "PBEsol": 4.4, "RPBE": 4.2, "optB86b-vdW": 4.23}}, "binding energy of the lowest pair, eV": {"r²SCAN": 0.38, "PBEsol": 0.33, "RPBE": 0.33, "optB86b-vdW": 0.33}, "activation energy at a fixed concentration of vacancies, eV": {"r²SCAN": 2.12, "PBEsol": 2.37, "RPBE": 2.12, "optB86b-vdW": 2.27}, "r²SCAN binding energy of a pair 4.72 Å apart, partly with the quicker settings, eV": 0.1, "the path's highest hop that moves the guest": {"in which": "the guest moves 2.63 Å", "its top over the lowest pair, eV": {"r²SCAN": 2.04, "PBEsol": 2.16, "RPBE": 1.98, "optB86b-vdW": 2.09}}, "directions": "That barrier is for travel within the (0 0 1) plane or any equivalent. A vacancy that goes further than 4.8 Å from the guest wasn't tried, and might open more directions at that barrier.", "migration barrier in all three dimensions (an upper bound), eV": {"r²SCAN": 2.73, "PBEsol": 2.87, "RPBE": 2.62, "optB86b-vdW": 2.77}, "agreement": "r²SCAN, PBEsol, RPBE and optB86b-vdW put the migration barrier from 2.45 to 2.70 eV, a spread of 10% of r²SCAN's value."}, "rates": {"about": "Each is log₁₀ of a rate in s⁻¹, as ν exp(−E/kT) with that functional's energy. ν is 5.8 THz, the frequency in a sine-shaped well of the limiting hop's r²SCAN height, length and mass. That leaves out the entropy and the number of equivalent hops, which can add two or more decades, and an error of 0.1 eV is 0.75 decades at 400 °C.", "one pair's passages over the highest saddle": {"100 °C": {"r²SCAN": -20.9, "PBEsol": -23.8, "RPBE": -20.3, "optB86b-vdW": -22.3}, "400 °C": {"r²SCAN": -5.9, "PBEsol": -7.5, "RPBE": -5.6, "optB86b-vdW": -6.7}, "800 °C": {"r²SCAN": 1.1, "PBEsol": 0.1, "RPBE": 1.3, "optB86b-vdW": 0.6}}}, "the lowest form, in r²SCAN": {"form": "The guest is on a site of V, 0.06 Å from its centre. Empty site: V (2.7 Å from the guest).", "guest's nearest atoms' distances, Å": {"N": [2.05, 2.05, 2.09, 2.09, 2.1, 2.1], "V": [2.64, 2.64, 2.66]}, "guest's Bader charge, e": 1.77, "guest's Bader volume, Å³": 7.6, "guest's moment, μB": 0.0, "relaxation volume, Å³": 0.3, "atoms around the guest (x y z from it, Å)": "N 1.26 -0.83 1.39; N 1.26 -0.83 -1.39; N -1.42 -0.76 1.33; N -1.42 -0.76 -1.33; N -0.03 1.62 1.33; N -0.03 1.62 -1.33; V -0.05 0.02 2.64; V -0.05 0.02 -2.64; V 1.30 -2.32 0.00; V -1.41 -2.34 0.00; V 1.36 2.42 0.00; V -2.78 0.03 0.00; V -1.41 2.40 0.00; N -0.05 -3.13 1.31; N -0.05 -3.13 -1.31; N 2.67 1.70 1.36; N 2.67 1.70 -1.36; N -2.77 1.60 -1.31; N -2.77 1.60 1.31"}, "the highest saddle, in r²SCAN": {"on a hop in which": "an atom of V moves 2.67 Å", "that atom's nearest atoms' distances, Å": {"N": [1.86, 1.86, 2.19, 2.19, 2.33, 2.33], "V": [2.24]}, "guest's nearest atoms' distances, Å": {"N": [2.05, 2.05, 2.09, 2.09, 2.1, 2.1], "V": [2.64, 2.64]}, "guest's Bader charge, e": 1.77, "guest's Bader volume, Å³": 7.6, "guest's moment, μB": 0.01, "relaxation volume, Å³": 2.8, "atoms around the guest (x y z from it, Å)": "N -0.09 1.50 1.40; N -0.09 1.50 -1.40; N -1.38 -0.84 -1.33; N -1.38 -0.84 1.34; N 1.38 -0.86 -1.33; N 1.38 -0.86 1.33; V -0.02 -0.05 -2.64; V -0.02 -0.05 2.64; V -1.37 2.29 0.00; V -2.74 -0.04 0.00; V -1.36 -2.39 0.00; V 2.76 -0.08 0.00; V 1.36 -2.44 0.00; N 2.72 1.41 -1.40; N 2.72 1.41 1.40; N -2.74 1.53 -1.31; N -2.74 1.53 1.31; N 0.00 -3.20 -1.31; N 0.00 -3.20 1.31"}, "path": {"about": "Energies here are r²SCAN's with the quicker settings, over form A, which is the lowest with the final ones. These hops can be repeated without end, and each round advances the guest by 2.36 Å along [1 -1 0] on average.", "forms": {"A": {"energy, eV": 0.0, "form": "The guest is on a site of V, 0.06 Å from its centre. Empty site: V (2.7 Å from the guest)."}, "B": {"energy, eV": 0.28, "form": "The guest is on a site of V, 0.0 Å from its centre. Empty site: V (4.7 Å from the guest)."}}, "hops": [{"from": "A", "to": "B", "in which": "an atom of V moves 2.67 Å", "top, eV": 2.51}, {"from": "B", "to": "A", "in which": "an atom of V moves 2.67 Å", "top, eV": 2.51}, {"from": "A", "to": "A", "in which": "an atom of V moves 2.72 Å", "top, eV": 2.41}, {"from": "A", "to": "A", "in which": "the guest moves 2.63 Å", "top, eV": 2.04}]}, "run_times": ["r²SCAN relaxation of the perfect supercell, in our DFT code (128 atoms): 50 s on 16 vCPUs (AMD EPYC).", "r²SCAN single points at the full cutoff, on the fine mesh with a search for lower electronic states, and on the coarse mesh, in our DFT code, 2 runs (127 to 128 atoms): 379 to 614 s each on 32 vCPUs (AMD EPYC).", "single points in PBEsol, RPBE, optB86b-vdW, in our DFT code, 2 runs (127 to 128 atoms): 97 to 128 s each on 8 vCPUs (AMD EPYC).", "relaxations of a reference crystal or molecule in each functional, in our DFT code, 8 runs (1 to 2 atoms): 7 to 26 s each on 8 vCPUs (AMD EPYC).", "a search for forms and paths with the learned potential PET-OMat-S 1.0, which only proposes structures (127 atoms): 413 s on 8 vCPUs (AMD EPYC).", "a stretch of the search for the lowest path, which is many r²SCAN relaxations and elastic bands, in our DFT code (127 atoms): 462 s on one H100.", "r²SCAN single points at the full cutoff, on the fine mesh with a search for lower electronic states, and on the coarse mesh, in our DFT code, 7 runs (127 to 128 atoms): 37 to 106 s each on one H100.", "single points in PBEsol, RPBE, optB86b-vdW, in our DFT code, 2 runs (127 to 128 atoms): 14 to 183 s each on one H100.", "single points in HSE06, in our DFT code (127 atoms): 469 s on one H100.", "a search for single sites' forms with the learned potential PET-OMat-S 1.0, which only proposes structures, 2 runs (127 to 128 atoms): 55 to 734 s each on 4 vCPUs (AMD EPYC, Intel Xeon).", "r²SCAN relaxations of one site, in our DFT code, 2 runs (127 to 128 atoms): 66 to 162 s each on 8 vCPUs (AMD EPYC)."]}